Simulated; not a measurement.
{"material": "amorphous In₄₉Sn₂₈Si₂₃ oxide", "family": "amorphous oxide semiconductors", "design": {"base": "In", "second": "Sn", "second_percent": 28, "third": "Si", "third_percent": 23, "fourth": null, "fourth_percent": 0}, "nominal_atomic_percent": {"In": 17.79, "O": 63.7, "Si": 8.35, "Sn": 10.16}, "method": "One cell of this glass, which learned potentials quenched from the melt and DFT then relaxed. One cell's values scatter about the glass's. Springs kept the hot anions from pairing. So fast a quench leaves more disorder than a real glass has, and the composition may really crystallise or unmix. VASP then calculated the cells in r²SCAN+rVV10 at one k-point, without spin. A cell counts as relaxed if no force is over 0.15 eV/Å. A learned potential proposes how the ions follow a strain or a field, and directions in which it slides are pinned. That can leave one cell's modulus a fifth too high. The moduli are Voigt's averages, an upper bound. Neighbours are counted within 1.32 times the cation's usual distance to its three nearest anions, and their means are over the cations. The mean bond length averages each kind of bond's median. The formation energy is from the elements' crystals and molecules, whose runs had their own cutoff and k-meshes, with no correction. The electrons' responses are plain r²SCAN's. ε∞ is from our DFT code, by perturbation theory on a 3×3×3 mesh, with the cells as VASP had relaxed them. The ions' part of κ is VASP's, with Born charges from a finite field at one k-point. The spectrum is VASP's, of independent electrons on a 3×3×3 mesh, with the empty bands raised by HSE06's shift. Tauc's line is fitted where α is 30,000 to 200,000 per cm, and no gap is given where it ends well below the cells' lowest transitions. The index is at 633 nm, from our DFT code's ε∞, with that spectrum's dispersion.", "check_against_measurements": {"summary": "Against measurements on dense films and bulk glasses of oxides and oxynitrides, this method's mean error, and its root-mean-square error in a change, were: density 1% low and 5% (45 cases); Young's modulus 18% low and 21% (29 cases); index 1% high and 3% (34 cases); dielectric constant κ 3% low and 37% (76 cases); Tauc gap 13% low and 23% (31 cases, and 1 with no value). Over amorphous materials of all sorts, they were 1% high and 2% for 50 bond lengths, and 1% high and 13% for 53 coordination numbers. No formation energy or thermal conductivity was compared. Those cases had ε∞ from VASP's finite field at one k-point, so the index and κ with our DFT code's ε∞ haven't been compared with measurements.", "properties": {"density": {"bar": "met", "least_change_taken_as_resolved": "12%"}, "Young's modulus": {"bar": "missed, with an error in a change of 21% (23% among films), against a bar of 11% and 64% for predicting no change", "least_change_taken_as_resolved": "26%"}, "refractive index": {"bar": "missed, with an error in a change of 4.1% among films, against a bar of 3.5% and 19% for predicting no change", "least_change_taken_as_resolved": "7%"}, "dielectric constant κ": {"bar": "missed, with an error in a change of 37% (45% among films), against a bar of 15% and 90% for predicting no change", "least_change_taken_as_resolved": "57%"}, "mean bond length": {"bar": "missed, with an error in a change of 2.7% among films, against a bar of 2% and 22% for predicting no change", "least_change_taken_as_resolved": "4%"}, "mean coordination number": {"bar": "missed, with an error in a change of 13% (15% among films), against a bar of 10% and 69% for predicting no change", "least_change_taken_as_resolved": "17%"}}}, "atoms_in_the_cell": {"In": 18, "O": 63, "Si": 8, "Sn": 10}, "density_g_per_cm3": 5.838, "youngs_modulus_gpa": 103.144, "mean_coordination": 5.306, "mean_bond_length_angstrom": 2.043, "formation_energy_ev_per_atom": -2.055, "static_dielectric_constant": 13.447, "refractive_index": 1.992, "bulk_modulus_gpa": 100.097, "shear_modulus_gpa": 38.827, "electronic_dielectric_constant": 3.817, "hse06_gap_between_levels_at_gamma_ev": 2.765, "failures": [], "structure_from_the_learned_potential": {"cubic_cell_side_angstrom": 10.875, "positions_angstrom": {"In": [[5.257, 7.936, 8.659], [3.565, 7.804, 5.711], [9.354, 7.175, 0.743], [10.113, 3.852, 2.33], [0.656, 2.351, 5.211], [1.841, 2.474, 8.351], [1.193, 1.285, 1.13], [4.438, 2.312, 1.13], [3.435, 9.506, 0.687], [6.641, 4.719, 2.811], [6.298, 5.648, 5.897], [5.964, 10.149, 5.744], [4.202, 5.031, 9.483], [5.472, 8.025, 3.129], [7.57, 2.356, 0.325], [7.707, 4.943, 8.723], [10.222, 5.11, 6.937], [1.146, 8.141, 2.937]], "O": [[5.834, 2.613, 6.927], [4.942, 6.629, 4.599], [9.38, 3.426, 0.389], [4.244, 0.56, 5.66], [1.758, 5.957, 2.642], [4.452, 9.59, 9.623], [5.146, 6.585, 10.429], [5.319, 9.589, 1.662], [2.14, 10.287, 2.33], [8.122, 0.133, 10.079], [6.385, 0.132, 7.963], [4.336, 9.298, 4.333], [2.725, 9.226, 7.11], [8.228, 3.274, 2.988], [0.955, 6.103, 8.208], [1.433, 0.465, 4.982], [6.488, 6.694, 1.849], [3.052, 3.094, 4.941], [2.564, 0.467, 10.718], [5.938, 5.771, 7.984], [1.692, 8.705, 4.768], [0.574, 3.357, 6.945], [3.404, 7.737, 1.926], [2.919, 4.293, 7.959], [9.378, 10.427, 3.807], [7.637, 6.074, 4.296], [8.808, 0.995, 7.638], [10.451, 1.698, 2.301], [10.817, 5.472, 10.814], [9.409, 5.826, 2.444], [8.826, 6.661, 7.641], [4.452, 1.418, 3.15], [10.064, 7.917, 9.605], [7.6, 0.816, 1.789], [9.453, 2.08, 5.147], [3.45, 6.747, 8.285], [8.086, 4.281, 6.64], [5.814, 4.013, 4.574], [5.7, 0.99, 10.782], [9.586, 7.933, 3.824], [7.063, 2.951, 9.247], [6.955, 1.17, 4.958], [8.327, 8.91, 1.75], [6.111, 3.57, 1.206], [2.003, 8.796, 10.024], [4.044, 5.061, 2.194], [2.619, 5.95, 0.029], [4.241, 3.086, 10.005], [2.405, 6.061, 5.914], [0.8, 2.909, 10.134], [5.515, 8.362, 6.689], [9.669, 4.197, 8.798], [1.075, 0.319, 7.922], [7.104, 9.083, 4.128], [2.496, 2.808, 1.799], [8.27, 9.24, 8.089], [10.539, 8.588, 6.998], [7.816, 5.984, 10.643], [0.389, 7.888, 1.091], [3.551, 1.228, 8.22], [6.875, 8.378, 10.473], [10.254, 5.723, 5.015], [0.696, 3.766, 3.751]], "Si": [[9.21, 6.332, 4.011], [6.552, 6.903, 0.242], [7.945, 10.786, 8.474], [2.405, 5.774, 7.476], [10.455, 3.998, 10.179], [8.548, 9.133, 3.381], [9.44, 8.099, 8.082], [3.019, 6.193, 1.588]], "Sn": [[5.383, 1.805, 8.827], [1.053, 7.073, 10.071], [7.895, 2.309, 6.466], [0.991, 9.858, 6.332], [3.186, 0.007, 3.959], [4.957, 2.313, 5.047], [2.725, 10.327, 8.83], [8.637, 1.347, 3.43], [6.892, 10.185, 0.612], [2.583, 4.158, 3.351]]}}, "structure_relaxed_by_dft": {"cubic_cell_side_angstrom": 10.847, "positions_angstrom": {"In": [[5.25, 7.931, 8.635], [3.535, 7.763, 5.707], [9.327, 7.163, 0.739], [10.099, 3.858, 2.336], [0.679, 2.342, 5.215], [1.836, 2.464, 8.35], [1.191, 1.29, 1.14], [4.421, 2.332, 1.132], [3.433, 9.498, 0.68], [6.63, 4.717, 2.802], [6.275, 5.653, 5.891], [5.959, 10.115, 5.737], [4.222, 5.018, 9.416], [5.444, 8.002, 3.126], [7.559, 2.347, 0.332], [7.688, 4.92, 8.71], [10.192, 5.089, 6.915], [1.149, 8.128, 2.916]], "O": [[5.817, 2.611, 6.921], [4.899, 6.595, 4.584], [9.351, 3.423, 0.403], [4.249, 0.554, 5.652], [1.75, 5.945, 2.618], [4.442, 9.576, 9.591], [5.117, 6.572, 10.409], [5.306, 9.566, 1.666], [2.137, 10.268, 2.321], [8.109, 0.135, 10.059], [6.365, 0.125, 7.945], [4.302, 9.263, 4.328], [2.71, 9.208, 7.08], [8.213, 3.283, 3.002], [0.954, 6.079, 8.17], [1.437, 0.453, 4.954], [6.474, 6.686, 1.847], [3.049, 3.064, 4.943], [2.548, 0.48, 10.679], [5.913, 5.745, 7.98], [1.659, 8.64, 4.766], [0.583, 3.356, 6.941], [3.4, 7.717, 1.897], [2.918, 4.266, 7.93], [9.361, 10.409, 3.839], [7.604, 6.092, 4.298], [8.793, 0.988, 7.617], [10.415, 1.695, 2.302], [10.794, 5.456, 10.795], [9.356, 5.819, 2.431], [8.781, 6.636, 7.613], [4.476, 1.414, 3.14], [10.03, 7.886, 9.573], [7.579, 0.819, 1.806], [9.446, 2.087, 5.153], [3.45, 6.736, 8.183], [8.058, 4.278, 6.622], [5.798, 4.014, 4.564], [5.676, 0.984, 10.763], [9.571, 7.921, 3.816], [7.053, 2.932, 9.224], [6.948, 1.17, 4.949], [8.32, 8.912, 1.747], [6.105, 3.572, 1.195], [2.004, 8.765, 9.983], [4.04, 5.041, 2.185], [2.619, 5.922, 10.845], [4.218, 3.08, 9.976], [2.379, 5.986, 5.845], [0.8, 2.887, 10.132], [5.522, 8.319, 6.662], [9.648, 4.175, 8.778], [1.049, 0.318, 7.889], [7.082, 9.067, 4.121], [2.489, 2.799, 1.839], [8.235, 9.209, 8.064], [10.504, 8.557, 6.969], [7.794, 5.972, 10.611], [0.389, 7.875, 1.078], [3.537, 1.22, 8.184], [6.851, 8.366, 10.444], [10.222, 5.694, 4.995], [0.7, 3.76, 3.757]], "Si": [[9.18, 6.324, 4.002], [6.529, 6.888, 0.24], [7.926, 10.755, 8.455], [2.391, 5.732, 7.419], [10.43, 3.982, 10.164], [8.532, 9.121, 3.384], [9.403, 8.071, 8.053], [3.017, 6.169, 1.561]], "Sn": [[5.361, 1.793, 8.811], [1.051, 7.048, 10.032], [7.88, 2.307, 6.458], [0.974, 9.829, 6.297], [3.197, 0.021, 3.942], [4.962, 2.306, 5.039], [2.706, 10.302, 8.798], [8.628, 1.357, 3.439], [6.879, 10.166, 0.625], [2.582, 4.181, 3.385]]}}, "run_times": ["r²SCAN response to a field in our DFT code, 4 runs (99 to 102 atoms): 27 to 29 s each on one H100."]}